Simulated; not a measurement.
{"formula": "Cu2Mg2(PO4)2(OH)2·5H2O", "space_group": "C2/c", "property": "Bader charges", "method": {"name": "r²SCAN+U+rVV10 (U = 3 eV on Cu), with Bader's analysis of the density", "program": "our DFT code", "known_error": "In our tests on over 100 crystals, our DFT code's and VASP's mean charges of an element differed by 0.01 e in the median, and by about 0.3 e at most, in perchlorates, where our DFT code's match a calculation with all the electrons."}, "notes": ["Sites are numbered by element in the order of the structure's list, and are given only where an element's atoms differ by 0.05 e or more.", "A Bader charge is not an oxidation state: in a salt it's usually smaller, and in an alloy it also counts how the atoms share the space.", "Our own script averages the atoms' charges, and gives any maximum of the density on a bond between two like atoms of a non-metal or metalloid to those atoms.", "The remaining notes are on the crystal's structure and ground state.", "In our tests on ten oxides and oxychlorides of divalent Cu, the gap in r²SCAN with a U missed measured ones by 0.4 eV on average, and was from 1.0 too narrow to 0.4 too wide.", "r²SCAN+U+rVV10 can choose the wrong magnetic order, or give one to a crystal that really has none."], "structure": {"cell": {"a": 22.181, "b": 5.003, "c": 10.449, "beta": 100.06}, "sites": [["Cu", "8f", 0.2454, 0.1514, 0.3678], ["Mg", "8f", 0.1206, 0.1557, 0.4663], ["H", "8f", 0.0048, 0.2141, 0.067], ["H", "8f", 0.0198, 0.4461, 0.3588], ["H", "8f", 0.0369, 0.1922, 0.7681], ["H", "8f", 0.0942, 0.067, 0.1698], ["H", "8f", 0.1047, 0.3174, 0.0888], ["H", "8f", 0.2296, 0.1063, 0.0694], ["P", "8f", 0.1555, 0.3262, 0.7731], ["O", "4e", 0, 0.6968, 0.25], ["O", "8f", 0.033, 0.2868, 0.4114], ["O", "8f", 0.0864, 0.1347, 0.0797], ["O", "8f", 0.114, 0.1083, 0.8137], ["O", "8f", 0.1363, 0.3951, 0.6289], ["O", "8f", 0.1582, 0.4257, 0.3571], ["O", "8f", 0.2134, 0.053, 0.5224], ["O", "8f", 0.2231, 0.2056, 0.786]], "relaxed_in": "r²SCAN+U+rVV10 (U = 3 eV on Cu)", "starting_structure": "a calculated one from the Materials Project"}, "values": {"mean_charges_e": {"Cu": 1.27, "Mg": 1.78, "H": 0.63, "P": 3.87, "O": -1.43}, "charges_of_unlike_sites_e": {"O1": -1.28, "O2": -1.32, "O3": -1.32, "O4": -1.58, "O5": -1.58, "O6": -1.59, "O7": -1.24, "O8": -1.45}, "mean_basin_volumes_Å3": {"Cu": 10.0, "Mg": 4.6, "H": 1.7, "P": 2.8, "O": 15.4}}, "ground_state": {"method": "r²SCAN+U+rVV10", "program": "our DFT code", "energy_above_hull_meV_per_atom": 0, "magnetic_order": "antiferromagnetic"}, "notes_on_the_results": {"notes": ["The remaining notes are on the crystal's structure and ground state.", "The crystal's relaxation began in space group Cc with 66 atoms in the primitive cell, and ended within 0.03 Å of the higher symmetry of space group C2/c."]}, "run_times": {"this_property": ["Our DFT code, r²SCAN+U+rVV10 single point with Bader charges (66 atoms, 80 k-points, spin-polarised): 5.5 min on 16 vCPUs (AMD EPYC)."]}}